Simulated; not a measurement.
{"formula": "CdSe", "space_group": "P6_3mc", "property": "the gap and the moments in a hybrid functional", "method": {"name": "a hybrid functional, starting from the crystal as relaxed in r²SCAN+rVV10", "program": "dft", "settings": {"hybrid": "r2SCAN0"}, "run_in": "r²SCAN0", "as_run": ["The DFT code calculated the crystal as relaxed in r²SCAN+rVV10, with no atom moved, in r²SCAN0, which has 25% exact exchange at every range, with the rest of exchange and correlation from r²SCAN."], "in_general": "Bands and any moments are made self-consistent in the hybrid from the ground state's magnetic order, with atoms held and without spin–orbit coupling. The less a crystal screens, the more exact exchange it needs. In our tests against 125 nonmagnetic solids' measured gaps, HSE06 was mostly nearer where PBE0 gave under 5 eV, which averaged 0.5 too wide. PBE0 was nearer above. Beyond 6.5 eV both fell short. The DFT code gives the levels and the moments, and our own scripts find the band edges among them."}, "notes": ["The DFT code calculated the crystal as relaxed in r²SCAN+rVV10, with no atom moved, in r²SCAN0, which has 25% exact exchange at every range, with the rest of exchange and correlation from r²SCAN."], "values": {"band_gap_by_r²SCAN0_in_eV": 2.48}, "structure": {"cell": {"a": 4.317, "c": 7.041}, "sites": [["Cd", "2b", "1/3", "2/3", 0], ["Se", "2b", "1/3", "2/3", 0.3759]], "relaxed_in": "r²SCAN+rVV10", "starting_structure": "a measured one from the Crystallography Open Database"}, "notes_on_the_results": {"notes": ["Band gap (r²SCAN0): 2.48 eV, direct, at Γ. r²SCAN+rVV10's own gap is 1.09 eV, and direct."]}, "run_times": {"this_calculation": ["r²SCAN0 single point (4 atoms, 196 k-points): 16 s on 16 vCPUs (Intel Xeon)."]}}